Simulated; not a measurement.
{"formula": "CrMnB2", "space_group": "Amm2", "property": "Bader charges", "method": {"name": "r²SCAN, with Bader's analysis of the density", "program": "our DFT code", "known_error": "In our tests on over 100 crystals, our DFT code's and VASP's mean charges of an element differed by 0.01 e in the median, and by about 0.3 e at most, in perchlorates, where our DFT code's match a calculation with all the electrons."}, "notes": ["A Bader charge is not an oxidation state: in a salt it's usually smaller, and in an alloy it also counts how the atoms share the space.", "Our own script averages the atoms' charges, and gives any maximum of the density on a bond between two like atoms of a non-metal or metalloid to those atoms.", "Electrons between the atoms, as in an electride, count as an atom's unless the density has a maximum there.", "The remaining notes are on the crystal's structure and ground state.", "r²SCAN puts the magnetic metals Cr, Fe and Co too low in energy beside many of their compounds, so one that has been made can seem unstable, most of all where that element is among its competing phases.", "r²SCAN can give a metal moments that are too large, or that the real one lacks, and can choose the wrong order."], "structure": {"cell": {"a": 2.908, "b": 2.979, "c": 7.732}, "sites": [["Cr", "2a", 0, 0, 0], ["Mn", "2b", 0.5, 0, 0.2867], ["B", "2a", 0, 0, 0.7091], ["B", "2b", 0.5, 0, 0.5757]], "relaxed_in": "r²SCAN", "starting_structure": "a calculated one from the Materials Project"}, "values": {"mean_charges_e": {"Cr": 0.86, "Mn": 0.7, "B": -0.78}, "mean_basin_volumes_Å3": {"Cr": 8.7, "Mn": 8.9, "B": 7.9}}, "ground_state": {"method": "r²SCAN", "program": "our DFT code", "energy_above_hull_meV_per_atom": 11, "magnetic_order": "antiferromagnetic"}, "run_times": {"this_property": ["Our DFT code, r²SCAN single point with Bader charges (16 atoms, 1,728 k-points, spin-polarised): 6.4 min on 16 vCPUs (AMD EPYC)."]}}